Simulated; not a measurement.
{"formula": "YRu2Zn20", "space_group": "Fd-3m", "property": "surface energy and work function", "of": {"face": "(1 1 1)", "terminations": ["Y, with 3 Zn at 0.56 Å beneath it as cut", "3 Zn, with 3 Zn at 0.25 Å and 6 Zn at 0.96 Å beneath it as cut"]}, "method": {"name": "r²SCAN on a slab", "program": "dft", "known_error": "In our r²SCAN tests, work functions were 0.2 eV too low on average and up to 0.7 (37 faces of 16 crystals), and five elements' mean surface energies within 21% of measurement; compounds' are untested."}, "notes": ["The surface stress is rough: in our test on one face of a metal, it went from 0.8 to 1.9 N/m with the mesh and the thickness.", "The cut breaks 35.0 Zn–Zn (2.62 to 3.00 Å), 11.7 Y–Zn (3.04 to 3.11 Å) and 3.5 Ru–Zn (2.49 Å) bonds per nm², for the two new faces together.", "The slab's two sides differ, so its energy and stress are their means, and any pair of numbers is in the order of the terminations.", "The slab is bare and stoichiometric. A learned potential (PET-OMat) chose its cut and starting positions, from which r²SCAN relaxed it, with its middle held. A reconstruction may have been missed, and no other thickness was tried."], "caution": "Some of these results are doubtful; see the notes after them.", "structure": {"origin_choice": 2, "cell": {"a": 14.063}, "sites": [["Y", "8a", 0.125, 0.125, 0.125], ["Ru", "16d", 0.5, 0.5, 0.5], ["Zn", "16c", 0, 0, 0], ["Zn", "48f", 0.4882, 0.125, 0.125], ["Zn", "96g", 0.0592, 0.0592, 0.3253]], "relaxed_in": "r²SCAN", "starting_structure": "a calculated one from the Materials Project", "slab": {"atoms": 92, "thickness_A": 16.2, "surface_cell": {"a": 9.94, "b": 9.94, "gamma": 120.0}}}, "values": {"mean_surface_energy_J_per_m2": 1.3, "work_function_eV": [3.78, 3.94], "mean_tensile_surface_stress_averaged_over_directions_N_per_m": 0.7, "outer_atoms_move_out_from_slab_middle_A": [{"Y": -0.2}, {"Zn": -0.21}]}, "ground_state": {"method": "r²SCAN", "program": "dft", "energy_above_hull_meV_per_atom": 8, "magnetic_order": "none"}, "notes_on_the_results": {"notes": ["Relaxing moves Zn atoms by up to 1.4 Å, so the values are of a face that has rearranged, and may no longer end as it was cut.", "Another cut of this face gives 1.37 J/m², as the mean of its two sides."]}, "run_times": {"this_property": ["The learned potential PET-OMat, first guess at the structure, which DFT may not use (46 atoms): 10 s on 4 vCPUs (Intel Xeon).", "The learned potential PET-OMat, screening and relaxations of candidate slabs, 5 runs: from 9 s (at most 112 atoms) to 2.0 min (at most 162 atoms, 2 faces) on 16 vCPUs, summing to 6.9 min.", "r²SCAN relaxation in a fixed cell, 7 runs (cell with vacuum): from 68 s (92 atoms, 16 k-points, 5 steps) to 8.0 min (138 atoms, 12 k-points, 7 steps) on 16 vCPUs, summing to 27 min.", "r²SCAN single point, 10 runs: from 1.8 min (46 atoms, 288 k-points) to 7.7 min (138 atoms, 24 k-points, cell with vacuum) on 16 vCPUs, summing to 38 min.", "Together these used 19 vCPU-hours.", "These runs were for 7 cuts of its faces together."]}}